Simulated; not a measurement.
{"formula": "Tl2CeP2S7", "space_group": "P2_1/c", "property": "relaxed structure and ground state", "method": {"name": "r²SCAN+rVV10", "program": "dft", "spin_orbit_shift_from": {"band gap": "r²SCAN+rVV10+SOC", "formation energy": "r²SCAN+rVV10+SOC"}, "in_general": "The crystal is relaxed with density functional theory in a plane-wave PAW code, using r²SCAN+rVV10, with spin. That is r²SCAN, a meta-GGA functional, with the nonlocal rVV10 term for dispersion forces. DFT starts from a learned potential's guess (PET-MAD or PET-OMat) where that lies near the starting structure, and from the starting structure too where the guess goes far. A few collinear magnetic orders are tried wherever a moment survives, and the relaxation keeps the starting symmetry unless such an order lowers it. All this is at 0 K, for perfectly ordered crystals, without zero-point energy, spin–orbit coupling or a Hubbard U."}, "notes": ["r²SCAN leaves the 4f electron of trivalent Ce at the Fermi level, which can make an insulator a metal. A partly filled 4f shell has several states in r²SCAN, and a calculation can end in one that is up to 0.1 eV per atom above the lowest."], "caution": "Some of these results are doubtful; see the notes after them.", "structure": {"cell": {"a": 9.219, "b": 6.714, "c": 20.46, "beta": 107.95}, "sites": [["Tl", "4e", 0.1782, 0.0152, 0.3145], ["Tl", "4e", 0.2465, 0.5153, 0.4907], ["Ce", "4e", 0.3373, 0.0277, 0.6514], ["P", "4e", 0.034, 0.0074, 0.453], ["P", "4e", 0.4312, 0.5121, 0.334], ["S", "4e", 0.0494, 0.2445, 0.6005], ["S", "4e", 0.0734, 0.7484, 0.0997], ["S", "4e", 0.2178, 0.0003, 0.7661], ["S", "4e", 0.2622, 0.0229, 0.4885], ["S", "4e", 0.4111, 0.0577, 0.2175], ["S", "4e", 0.4486, 0.7458, 0.3994], ["S", "4e", 0.4758, 0.2376, 0.8935]], "relaxed_in": "r²SCAN+rVV10", "starting_structure": "a measured one from the Crystallography Open Database", "before_relaxation": {"space_group": "P2_1/c", "cell": {"a": 9.27, "b": 6.675, "c": 20.486, "beta": 108.41}, "sites": [["Tl", "4e", 0.1752, 0.008, 0.313], ["Tl", "4e", 0.2458, 0.5123, 0.4899], ["Ce", "4e", 0.3383, 0.0226, 0.6518], ["P", "4e", 0.0329, 0.0063, 0.4533], ["P", "4e", 0.4324, 0.5118, 0.3349], ["S", "4e", 0.0519, 0.2447, 0.6005], ["S", "4e", 0.0733, 0.7485, 0.0998], ["S", "4e", 0.2194, 0.0004, 0.7659], ["S", "4e", 0.2609, 0.0204, 0.4885], ["S", "4e", 0.4106, 0.0529, 0.2159], ["S", "4e", 0.4497, 0.7477, 0.3991], ["S", "4e", 0.4736, 0.238, 0.8943]]}}, "values": {"volume_Å3_per_atom": 25.1, "density_g_per_cm3": 4.6, "formation_energy_eV_per_atom": -0.899, "cohesive_energy_eV_per_atom": 4.04, "band_gap_eV": 0.92, "least_direct_gap_eV": 0.94, "formation_energy_with_spin_orbit_eV_per_atom": -0.87, "band_gap_with_spin_orbit_eV": 0.88, "magnetic_order": "ferromagnetic", "net_spin_moment_μB_per_formula_unit": 1.0, "largest_atomic_spin_moment_μB": 0.99}, "measured": ["Measured at 175 K: a = 9.270 Å, b = 6.675 Å, c = 20.486 Å and β = 108.41° (McGuire et al., Chemistry of Materials, 2005; COD 4000520). The relaxed volume is 0.2% larger. In the measured cell, the relaxed fractional coordinates put every atom within 0.06 Å of its measured place."], "notes_on_the_results": {"notes": ["Relaxed Tl₂CeP₂S₇: space group P2_1/c, 48 atoms in the primitive cell, 25.10 Å³ per atom, 4.60 g/cm³", "Neighbours: Tl1 has 9 S at 3.14 to 3.66 Å. Tl2 has 10 S at 3.22 to 3.76 Å [2 more S at 4.44 to 4.52 Å]. Ce has 8 S at 2.89 to 3.19 Å. P1 has 3 S (1 at 2.01 and 2 at 2.03 Å) and 1 P at 2.20 Å. P2 has 4 S (1 at 2.03, 2 at 2.04 and 1 at 2.06 Å). S1, S2, S3, S4 and S6 have 1 P at 2.01 to 2.04 Å, 1 Ce at 2.89 to 3.19 Å and 3 Tl at 3.14 to 3.76 Å. S5 has 1 P at 2.06 Å, 2 Ce at 3.01 and 3.08 Å and 1 Tl at 3.35 Å. S7 has 1 P at 2.04 Å, 1 Ce at 2.93 Å and 3 Tl (1 at 3.19, 1 at 3.26 and 1 at 3.73 Å). The shortest Ce–P distance is 3.44 Å and Tl–P 3.48 Å.", "Formation energy: −0.899 eV per atom, from hcp Tl (space group P6_3/mmc), fcc Ce (space group Fm-3m), black P (space group Cmce; measured enthalpies usually start from red P or else from white P, which lies higher) and orthorhombic S₈ (space group Fddd).", "Magnetism: undecided, since the lowest states are too close to rank with confidence. One has opposed spins and no net moment, and the results here are for another, which is ferromagnetic, with a net moment of 1.00 μB per formula unit (μ₀M = 0.039 T). The moments within atomic spheres, whose radii are about 0.4 of each atom's shortest bond and so grow with it, are Ce 0.99 μB.", "This is the lowest state found from 14 collinear starts. On the structure relaxed from parallel spins, rougher runs with fewer k-points give the states these energies in meV per Ce, by the share of Ce–Ce pairs that are opposed: all at 5.39 Å, none at 7.31 Å and none at 7.68 Å, −14.9; parallel with another filling of the orbitals, −14.9; half at 5.39 Å, none at 7.31 Å and none at 7.68 Å, −14.8; half at 5.39 Å, all at 7.31 Å and all at 7.68 Å, −14.8; parallel, 0. With the full k-points, and relaxed only where that promised a gain, the best other state lies within 0.1 meV per Ce of it. The gap depends on the order: in r²SCAN+rVV10 and on the same k-points, the other state, with opposed spins and no net moment, has a gap that is 0.06 eV wider. The list leaves out further states, from −13.5 up.", "The rougher runs and the final ones disagree by far more than their k-points explain, so they probably reached different fillings of the orbitals. So the differences from parallel spins in the list aren't couplings of the spins and aren't counted as such, and the order is in doubt.", "Band gap (r²SCAN+rVV10): 0.92 eV, indirect, from a point near k = (0.17, 0.33, 0) to the zone-boundary point k = (0.5, 0, 0). Both edges belong to the majority spin. The least direct gap within one spin is 0.94 eV, at the zone-boundary point k = (0.5, 0, 0). Here k is in the reciprocal axes of the conventional cell.", "Band gap in r²SCAN+rVV10, with spin–orbit coupling: 0.88 eV, against 0.92 eV without it.", "Spin moments in μB with the coupling (and without it, on the same k-mesh), started from the ground state's own along c: Ce 0.97 (0.98), net 0.99 (1.00) per formula unit. Orbital moments aren't counted, and trivalent Ce's opposes its spin and is usually larger, so a small change in its spin doesn't show that the coupling matters little.", "In r²SCAN+rVV10 the coupling raises the formation energy by 0.029 eV per atom, to −0.870."], "on_the_method": {"caveats": ["The rougher runs and the final ones disagree by far more than their k-points explain, so they probably reached different fillings of the orbitals. So the differences from parallel spins in the list aren't couplings of the spins and aren't counted as such, and the order is in doubt."]}}, "run_times": {"this_calculation": ["The learned potential PET-MAD, first guess at the structure, which DFT may not use (48 atoms): 18 s on 4 vCPUs (AMD EPYC).", "r²SCAN+rVV10 single point, 18 runs: from 55 s (48 atoms, 12 k-points, light settings) to 21 min (48 atoms, 8 k-points, spin-polarised) on 16 vCPUs, summing to 2.2 h.", "r²SCAN+rVV10 single point, 2 runs (48 atoms, spin-polarised): 13 min (48 k-points) and 25 min (36 k-points) on 32 vCPUs (AMD EPYC).", "r²SCAN+rVV10 relaxation, with its SCF unconverged, 5 runs (48 atoms, spin-polarised): from 6.1 min (18 k-points) to 15 min (36 k-points) on 16 vCPUs, summing to 54 min.", "r²SCAN+rVV10 relaxation, 7 runs (48 atoms, spin-polarised): from 16 min (36 k-points, 2 steps) to 52 min (18 k-points, 16 steps) on 32 vCPUs, summing to 3.4 h.", "r²SCAN+rVV10 relaxation (48 atoms, 18 k-points, spin-polarised, 2 steps): 11 min on 16 vCPUs (AMD EPYC).", "r²SCAN+rVV10 single point, with its SCF unconverged (48 atoms, 48 k-points, spin-polarised): 14 min on 16 vCPUs (AMD EPYC).", "r²SCAN+rVV10 single point with band energies, with its SCF unconverged, 2 runs (48 atoms, 36 k-points, spin-polarised): 7.8 min (bands at 25 k-points) and 14 min (bands at 56 k-points) on 16 vCPUs.", "r²SCAN+rVV10 single point with band energies, 2 runs (48 atoms, 36 k-points, spin-polarised): 7.8 min (bands at 25 k-points) and 19 min (bands at 56 k-points) on 32 vCPUs.", "r²SCAN+rVV10+SOC single point with band energies, with its SCF unconverged (48 atoms, 12 k-points, bands at 17 k-points): 99 min on 16 vCPUs (Intel Xeon).", "r²SCAN+rVV10+SOC single point with band energies (48 atoms, 12 k-points, bands at 17 k-points): 49 min on 16 vCPUs (AMD EPYC).", "Together these used 245 vCPU-hours."]}}